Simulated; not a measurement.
{"formula": "SrAs3", "space_group": "C2/m", "property": "electric field gradients and quadrupole couplings", "method": {"name": "r²SCAN+rVV10", "program": "dft", "known_error": "In our tests on 74 crystals, 83 quadrupole couplings of various elements lay typically 10% from the measured ones, and within 25% four times in five, though small ones can be far off."}, "notes": ["The gradients are for atoms at rest. Vzz is the tensor's principal value of largest size. A coupling is the size of eQVzz/h, for the isotope's tabulated quadrupole moment Q (Stone, IAEA, INDC(NDS)-0833, 2021). A site's number counts its element's sites in the structure's order."], "caution": "Some of these results are doubtful; see the notes after them.", "structure": {"cell": {"a": 9.608, "b": 7.676, "c": 5.879, "beta": 112.75}, "sites": [["Sr", "4i", 0.1633, 0, 0.3347], ["As", "4i", 0.4962, 0, 0.7873], ["As", "8j", 0.1387, 0.2325, 0.8058]], "relaxed_in": "r²SCAN+rVV10", "starting_structure": "a calculated one from the Materials Project"}, "values": {"sites": {"Sr": {"Vzz_1e21_V_per_m2": 3.33, "asymmetry": 0.6, "isotope": "87Sr", "quadrupole_coupling_size_MHz": 24.6, "highest_NQR_line_MHz": 3.97}, "As1": {"Vzz_1e21_V_per_m2": -16.9, "asymmetry": 0.12, "Vzz_axis": "at 68° to its shortest bond (to As)", "isotope": "75As", "quadrupole_coupling_size_MHz": 127, "highest_NQR_line_MHz": 63.5}, "As2": {"Vzz_1e21_V_per_m2": -30.7, "asymmetry": 0.5, "Vzz_axis": "at 88° to its shortest bond (to As)", "isotope": "75As", "quadrupole_coupling_size_MHz": 231, "highest_NQR_line_MHz": 120}}}, "ground_state": {"method": "r²SCAN+rVV10", "program": "dft", "energy_above_hull_meV_per_atom": 0, "magnetic_order": "none"}, "notes_on_the_results": {"notes": ["By Löwdin's projections, As1's p orbital along the axis of Vzz holds 1.29 electrons, and the two across it 0.98 each on average; As2's p orbital along the axis of Vzz holds 1.52 electrons, and the two across it 1.01 each on average. These counts move charge from anions to cations, so they compare only between sites with like neighbours, and to about 0.03 electron. They can explain a change of tens of percent in a gradient, but no smaller one.", "At Sr, a coarser mesh of k-points may change the gradient by up to a quarter, or by 0.04 × 10²¹ V/m² where it is small."]}, "run_times": {"this_property": ["r²SCAN+rVV10 single point with electric field gradients, 2 runs (8 atoms): 14 s (972 k-points) and 24 s (2,156 k-points) on 16 vCPUs (AMD EPYC).", "r²SCAN+rVV10 single point (8 atoms, 500 k-points): 16 s on 16 vCPUs (AMD EPYC).", "Together these used 14 vCPU-minutes."]}}